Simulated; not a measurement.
{"material": "β-Ga₂O₃/β-AlGaO₃ on β-AlGaO₃(001)", "family": "junctions of β-Ga₂O₃'s alloys", "design": {"substrate": "beta-AlGaO3", "face": "001", "first": "beta-Ga2O3", "second": "beta-AlGaO3"}, "junction": "β-Ga₂O₃/β-AlGaO₃ on β-AlGaO₃(001)", "structure": "β-gallia", "substrate": "β-AlGaO₃", "face": "(001)", "method": {"program": "dft", "version": "0.2.0 for most permittivities and relaxations of superlattices", "settings": "PAW at 520 eV. Each layer is relaxed in r²SCAN as a strained bulk crystal. Its band edges are those of a dielectric-dependent hybrid, which is PBE0 with its share of exact exchange set once to the inverse of the layer's electronic permittivity in r²SCAN. r²SCAN adds the shifts from a finer k-mesh and from spin–orbit coupling. The potentials at the atoms of an r²SCAN superlattice line up the two layers, whose middles are held while the interfaces relax, and the barriers are the mean of its two interfaces'."}, "check_against_measurements": {"summary": "The barrier for electrons was compared with 10 measured junctions of β-(Al,Ga)₂O₃ on β-Ga₂O₃ (Bhuiyan et al., 2020, 2021 and 2023; Wakabayashi et al., 2018), each a valence offset from photoemission plus measured gaps, with up to 52% Al, which was rounded to eighths. Its mean error was 0.07 eV in a value and 0.12 eV in a change between two junctions, but nine of the ten come from one laboratory and are uncertain by 0.15 to 0.2 eV, and four are on (100), which isn't offered here since its calculated value depends by up to 0.2 eV on where the alloy's cell is cut. The barrier for holes, on which the type of alignment rests, failed its check, and the face's effect, alloys with In or more Al, other substrates and the gaps are unchecked.", "properties": {"barrier for electrons": {"bar": "met", "least_change_taken_as_resolved": "0.2 eV"}}, "failed": {"barrier for holes": "an error in a change of 0.133 eV, against a bar of 0.06 and 0.125 for predicting no change"}}, "warnings": "An alloy is one small ordered cell, the interfaces are undoped, and the atoms don't vibrate. Whether a layer could be grown, or would relax its strain, separate or take another structure, is untested.", "definitions": "The barrier for electrons is the second layer's conduction edge less the first's, and that for holes is the first's valence edge less the second's. Of the four methods, the last is the result, and the only one that the check against measurements speaks of. The substrate only sets the lattice in the plane. Strain is positive under tension, against a lattice that in an alloy is interpolated linearly between calculated ones.", "barriers_from_the_first_layer_into_the_second_eV": {"r²SCAN": {"electrons": 0.899, "holes": -0.16}, "HSE06": {"electrons": 0.861, "holes": -0.127}, "dielectric-dependent hybrid": {"electrons": 0.994, "holes": 0.099}, "that hybrid with spin–orbit coupling": {"electrons": 0.994, "holes": 0.099}}, "calculated_alignment": "between straddling and staggered, as one barrier is under 0.1 eV", "layers": [{"material": "β-Ga₂O₃", "is_an_ordered_model_of_an_alloy": false, "strains_along_the_cell_vectors_in_the_plane_percent": [-1.82, -2.14], "principal_strains_in_the_plane_percent": [-2.14, -1.82], "strain_along_the_growth_percent": 1.33, "mean_bonds_A": {"Ga–O": 1.98, "Ga–O in tetrahedra": 1.835}, "electronic_permittivity_r2scan": 3.76, "share_of_exact_exchange": 0.266, "orbitals_of_the_edges_r2scan": {"valence": {"O 2p": 0.986, "Ga 3d": 0.008}, "conduction": {"O 2s": 0.324, "O 2p": 0.01, "Ga 4s": 0.647, "Ga 4p": 0.019}}, "gap_eV": {"r²SCAN": 3.206, "HSE06": 4.362, "dielectric-dependent hybrid": 5.255, "that hybrid with spin–orbit coupling": 5.256}, "structure_before_relaxing_A": {"symbols": ["O", "O", "O", "O", "O", "O", "O", "O", "O", "O", "O", "O", "Ga", "Ga", "Ga", "Ga", "Ga", "Ga", "Ga", "Ga"], "cell": [[12.031, 0.0, 0.0], [0.0, 2.974, 0.0], [-1.403359, 0.0, 5.709155]], "positions": [[1.830745, 0.0, 0.628007], [7.846245, 1.487, 0.628007], [5.606713, 0.0, 1.467253], [11.622213, 1.487, 1.467253], [9.336369, 0.0, 2.494901], [3.320869, 1.487, 2.494901], [1.291272, 0.0, 3.214254], [7.306772, 1.487, 3.214254], [5.020928, 0.0, 4.241902], [-0.994572, 1.487, 4.241902], [8.796895, 0.0, 5.081148], [2.781395, 1.487, 5.081148], [7.499805, 0.0, 1.792675], [1.484305, 1.487, 1.792675], [3.127835, 0.0, 3.91648], [9.143335, 1.487, 3.91648], [10.660521, 0.0, 1.170377], [4.645021, 1.487, 1.170377], [-0.032881, 0.0, 4.538778], [5.982619, 1.487, 4.538778]]}, "structure_after_relaxing_A": {"symbols": ["O", "O", "O", "O", "O", "O", "O", "O", "O", "O", "O", "O", "Ga", "Ga", "Ga", "Ga", "Ga", "Ga", "Ga", "Ga"], "cell": [[12.031, 0.0, 0.0], [0.0, 2.974, 0.0], [-1.382557, 0.0, 5.715948]], "positions": [[1.880016, -0.0, 0.640642], [7.895516, 1.487, 0.640642], [5.603981, -0.0, 1.435672], [11.619481, 1.487, 1.435672], [9.356822, -0.0, 2.511267], [3.341322, 1.487, 2.511267], [1.29162, -0.0, 3.204681], [7.30712, 1.487, 3.204681], [5.044462, -0.0, 4.280275], [-0.971038, 1.487, 4.280275], [8.768426, -0.0, 5.075306], [2.752926, 1.487, 5.075306], [7.479839, -0.0, 1.81249], [1.464339, 1.487, 1.81249], [3.168603, -0.0, 3.903458], [9.184103, 1.487, 3.903458], [10.606939, -0.0, 1.134264], [4.591439, 1.487, 1.134264], [0.041503, 0.0, 4.581683], [6.057003, 1.487, 4.581683]]}}, {"material": "β-AlGaO₃", "is_an_ordered_model_of_an_alloy": true, "strains_along_the_cell_vectors_in_the_plane_percent": [0.0, 0.0], "principal_strains_in_the_plane_percent": [0.0, 0.0], "strain_along_the_growth_percent": -0.18, "mean_bonds_A": {"Al–O": 1.931, "Ga–O in tetrahedra": 1.842}, "electronic_permittivity_r2scan": 3.34, "share_of_exact_exchange": 0.299, "orbitals_of_the_edges_r2scan": {"valence": {"O 2p": 0.982, "Ga 4p": 0.007}, "conduction": {"O 2s": 0.309, "O 2p": 0.058, "Al 3s": 0.198, "Ga 4s": 0.426, "Ga 4p": 0.008}}, "gap_eV": {"r²SCAN": 3.946, "HSE06": 5.096, "dielectric-dependent hybrid": 6.348, "that hybrid with spin–orbit coupling": 6.349}, "structure_before_relaxing_A": {"symbols": ["O", "O", "O", "O", "O", "O", "O", "O", "O", "O", "O", "O", "Al", "Al", "Al", "Al", "Ga", "Ga", "Ga", "Ga"], "cell": [[12.031, 0.0, 0.0], [0.0, 2.974, 0.0], [-1.37547, 0.0, 5.545978]], "positions": [[1.833813, 0.0, 0.610058], [7.849313, 1.487, 0.610058], [5.61388, 0.0, 1.425316], [11.62938, 1.487, 1.425316], [9.348556, 0.0, 2.423593], [3.333056, 1.487, 2.423593], [1.306973, 0.0, 3.122386], [7.322473, 1.487, 3.122386], [5.04165, 0.0, 4.120662], [-0.97385, 1.487, 4.120662], [8.821716, 0.0, 4.935921], [2.806216, 1.487, 4.935921], [7.508562, 0.0, 1.741437], [1.493062, 1.487, 1.741437], [3.146967, 0.0, 3.804541], [9.162467, 1.487, 3.804541], [10.666239, 0.0, 1.136926], [4.650739, 1.487, 1.136926], [-0.010709, 0.0, 4.409053], [6.004791, 1.487, 4.409053]]}, "structure_after_relaxing_A": {"symbols": ["O", "O", "O", "O", "O", "O", "O", "O", "O", "O", "O", "O", "Al", "Al", "Al", "Al", "Ga", "Ga", "Ga", "Ga"], "cell": [[12.031, 0.0, 0.0], [0.0, 2.974, 0.0], [-1.41516, 0.0, 5.535791]], "positions": [[1.809234, -0.0, 0.648002], [7.824734, 1.487, 0.648002], [5.663588, -0.0, 1.438131], [11.679088, 1.487, 1.438131], [9.301031, -0.0, 2.425845], [3.285531, 1.487, 2.425845], [1.314809, -0.0, 3.109946], [7.330309, 1.487, 3.109946], [4.952252, -0.0, 4.09766], [-1.063248, 1.487, 4.09766], [8.806607, -0.0, 4.887789], [2.791107, 1.487, 4.887789], [7.492344, -0.0, 1.759351], [1.476844, 1.487, 1.759351], [3.123496, -0.0, 3.77644], [9.138996, 1.487, 3.77644], [10.650722, -0.0, 1.130637], [4.635222, 1.487, 1.130637], [-0.034882, -0.0, 4.405154], [5.980618, 1.487, 4.405154]]}}], "superlattice": {"thicknesses_A": {"β-AlGaO₃": 13.8, "β-Ga₂O₃": 14.3}, "atoms_held": [1, 4, 7, 10, 13, 16, 19, 21, 23, 25, 26, 28, 31, 34, 37, 39, 41, 44, 46, 48, 51, 53, 54, 56, 58, 60, 63, 66, 69, 72, 75, 78, 80, 82, 85, 88, 91, 93, 95, 98], "structure_before_relaxing_A": {"symbols": ["O", "O", "O", "O", "O", "O", "O", "O", "O", "O", "O", "O", "O", "O", "O", "O", "O", "O", "O", "O", "O", "O", "O", "O", "O", "O", "O", "O", "O", "O", "Al", "Al", "Al", "Al", "Al", "Al", "Al", "Al", "Al", "Al", "Ga", "Ga", "Ga", "Ga", "Ga", "Ga", "Ga", "Ga", "Ga", "Ga", "O", "O", "O", "O", "O", "O", "O", "O", "O", "O", "O", "O", "O", "O", "O", "O", "O", "O", "O", "O", "O", "O", "O", "O", "O", "O", "O", "O", "O", "O", "Ga", "Ga", "Ga", "Ga", "Ga", "Ga", "Ga", "Ga", "Ga", "Ga", "Ga", "Ga", "Ga", "Ga", "Ga", "Ga", "Ga", "Ga", "Ga", "Ga"], "cell": [[12.031, 0.0, 0.0], [0.0, 2.974, 0.0], [5.036708, 0.0, 28.129348]], "positions": [[1.809234, 0.0, 0.648002], [12.425074, 0.0, 6.183793], [11.009914, 0.0, 11.719584], [7.824734, 1.487, 0.648002], [6.409574, 1.487, 6.183793], [4.994414, 1.487, 11.719584], [5.663588, 0.0, 1.438131], [4.248428, 0.0, 6.973922], [2.833268, 0.0, 12.509713], [11.679088, 1.487, 1.438131], [10.263928, 1.487, 6.973922], [8.848768, 1.487, 12.509713], [9.301031, 0.0, 2.425845], [7.885871, 0.0, 7.961636], [6.470711, 0.0, 13.497427], [3.285531, 1.487, 2.425845], [1.870371, 1.487, 7.961636], [12.486211, 1.487, 13.497427], [1.314809, 0.0, 3.109946], [11.930649, 0.0, 8.645737], [7.330309, 1.487, 3.109946], [5.915149, 1.487, 8.645737], [4.952252, 0.0, 4.09766], [3.537092, 0.0, 9.633451], [10.967752, 1.487, 4.09766], [9.552592, 1.487, 9.633451], [8.806607, 0.0, 4.887789], [7.391447, 0.0, 10.42358], [2.791107, 1.487, 4.887789], [13.406947, 1.487, 10.42358], [7.492344, 0.0, 1.759351], [6.077184, 0.0, 7.295142], [4.662024, 0.0, 12.830933], [1.476844, 1.487, 1.759351], [12.092684, 1.487, 7.295142], [10.677524, 1.487, 12.830933], [3.123496, 0.0, 3.77644], [1.708336, 0.0, 9.312231], [9.138996, 1.487, 3.77644], [7.723836, 1.487, 9.312231], [10.650722, 0.0, 1.130637], [9.235562, 0.0, 6.666428], [7.820402, 0.0, 12.202219], [4.635222, 1.487, 1.130637], [3.220062, 1.487, 6.666428], [13.835902, 1.487, 12.202219], [11.996118, 0.0, 4.405154], [10.580958, 0.0, 9.940945], [5.980618, 1.487, 4.405154], [4.565458, 1.487, 9.940945], [9.681838, 0.0, 17.338094], [8.299281, 0.0, 23.054042], [3.666338, 1.487, 17.338094], [14.314781, 1.487, 23.054042], [13.405803, 0.0, 18.133124], [12.023246, 0.0, 23.849072], [7.390303, 1.487, 18.133124], [6.007746, 1.487, 23.849072], [5.127644, 0.0, 19.208719], [15.776087, 0.0, 24.924667], [11.143144, 1.487, 19.208719], [9.760587, 1.487, 24.924667], [10.475999, 0.0, 14.186185], [9.093442, 0.0, 19.902133], [7.710885, 0.0, 25.618081], [4.460499, 1.487, 14.186185], [15.108942, 1.487, 19.902133], [13.726385, 1.487, 25.618081], [14.228841, 0.0, 15.261779], [12.846284, 0.0, 20.977727], [11.463727, 0.0, 26.693675], [8.213341, 1.487, 15.261779], [6.830784, 1.487, 20.977727], [5.448227, 1.487, 26.693675], [5.921805, 0.0, 16.05681], [4.539248, 0.0, 21.772758], [15.187691, 0.0, 27.488706], [11.937305, 1.487, 16.05681], [10.554748, 1.487, 21.772758], [9.172191, 1.487, 27.488706], [15.281661, 0.0, 18.509942], [13.899104, 0.0, 24.22589], [9.266161, 1.487, 18.509942], [7.883604, 1.487, 24.22589], [12.352982, 0.0, 14.884962], [10.970425, 0.0, 20.60091], [9.587868, 0.0, 26.316858], [6.337482, 1.487, 14.884962], [4.954925, 1.487, 20.60091], [15.603368, 1.487, 26.316858], [6.377761, 0.0, 17.831716], [4.995204, 0.0, 23.547664], [12.393261, 1.487, 17.831716], [11.010704, 1.487, 23.547664], [9.225882, 0.0, 15.563187], [7.843325, 0.0, 21.279135], [6.460768, 0.0, 26.995083], [3.210382, 1.487, 15.563187], [13.858825, 1.487, 21.279135], [12.476268, 1.487, 26.995083]]}, "structure_after_relaxing_A": {"symbols": ["O", "O", "O", "O", "O", "O", "O", "O", "O", "O", "O", "O", "O", "O", "O", "O", "O", "O", "O", "O", "O", "O", "O", "O", "O", "O", "O", "O", "O", "O", "Al", "Al", "Al", "Al", "Al", "Al", "Al", "Al", "Al", "Al", "Ga", "Ga", "Ga", "Ga", "Ga", "Ga", "Ga", "Ga", "Ga", "Ga", "O", "O", "O", "O", "O", "O", "O", "O", "O", "O", "O", "O", "O", "O", "O", "O", "O", "O", "O", "O", "O", "O", "O", "O", "O", "O", "O", "O", "O", "O", "Ga", "Ga", "Ga", "Ga", "Ga", "Ga", "Ga", "Ga", "Ga", "Ga", "Ga", "Ga", "Ga", "Ga", "Ga", "Ga", "Ga", "Ga", "Ga", "Ga"], "cell": [[12.031, 0.0, 0.0], [0.0, 2.974, 0.0], [5.036708, 0.0, 28.129348]], "positions": [[1.816746, 0.0, 0.651509], [12.425074, 0.0, 6.183793], [11.00068, 0.0, 11.724957], [7.832246, 1.487, 0.651509], [6.409574, 1.487, 6.183793], [4.98518, 1.487, 11.724957], [5.665116, 0.0, 1.422884], [4.248428, 0.0, 6.973922], [2.825124, 0.0, 12.522412], [11.680616, 1.487, 1.422884], [10.263928, 1.487, 6.973922], [8.840624, 1.487, 12.522412], [9.30304, 0.0, 2.42928], [7.885871, 0.0, 7.961636], [6.47478, 0.0, 13.484528], [3.28754, 1.487, 2.42928], [1.870371, 1.487, 7.961636], [12.49028, 1.487, 13.484528], [1.313147, 0.0, 3.107888], [11.930649, 0.0, 8.645737], [7.328647, 1.487, 3.107888], [5.915149, 1.487, 8.645737], [4.953314, 0.0, 4.093656], [3.537092, 0.0, 9.633451], [10.968814, 1.487, 4.093656], [9.552592, 1.487, 9.633451], [8.806607, 0.0, 4.887789], [7.391319, 0.0, 10.422021], [2.791107, 1.487, 4.887789], [13.406819, 1.487, 10.422021], [7.495035, 0.0, 1.756492], [6.077184, 0.0, 7.295142], [4.652186, 0.0, 12.840874], [1.479535, 1.487, 1.756492], [12.092684, 1.487, 7.295142], [10.667686, 1.487, 12.840874], [3.123246, 0.0, 3.776146], [1.708336, 0.0, 9.312231], [9.138746, 1.487, 3.776146], [7.723836, 1.487, 9.312231], [10.648966, 0.0, 1.131052], [9.235562, 0.0, 6.666428], [7.826215, 0.0, 12.198529], [4.633466, 1.487, 1.131052], [3.220062, 1.487, 6.666428], [13.841715, 1.487, 12.198529], [11.996118, 0.0, 4.405154], [10.581784, 0.0, 9.943879], [5.980618, 1.487, 4.405154], [4.566284, 1.487, 9.943879], [9.681738, 0.0, 17.336462], [8.299281, 0.0, 23.054042], [3.666238, 1.487, 17.336462], [14.314781, 1.487, 23.054042], [13.405803, 0.0, 18.133124], [12.02438, 0.0, 23.845708], [7.390303, 1.487, 18.133124], [6.00888, 1.487, 23.845708], [5.127644, 0.0, 19.208719], [15.774137, 0.0, 24.922356], [11.143144, 1.487, 19.208719], [9.758637, 1.487, 24.922356], [10.48259, 0.0, 14.175404], [9.093442, 0.0, 19.902133], [7.713333, 0.0, 25.622343], [4.46709, 1.487, 14.175404], [15.108942, 1.487, 19.902133], [13.728833, 1.487, 25.622343], [14.224562, 0.0, 15.271723], [12.846284, 0.0, 20.977727], [11.464929, 0.0, 26.674734], [8.209062, 1.487, 15.271723], [6.830784, 1.487, 20.977727], [5.449429, 1.487, 26.674734], [5.916942, 0.0, 16.061601], [4.539248, 0.0, 21.772758], [15.197093, 0.0, 27.494208], [11.932442, 1.487, 16.061601], [10.554748, 1.487, 21.772758], [9.181593, 1.487, 27.494208], [15.281661, 0.0, 18.509942], [13.899011, 0.0, 24.226189], [9.266161, 1.487, 18.509942], [7.883511, 1.487, 24.226189], [12.348029, 0.0, 14.894556], [10.970425, 0.0, 20.60091], [9.589437, 0.0, 26.314486], [6.332529, 1.487, 14.894556], [4.954925, 1.487, 20.60091], [15.604937, 1.487, 26.314486], [6.378762, 0.0, 17.834887], [4.995204, 0.0, 23.547664], [12.394262, 1.487, 17.834887], [11.010704, 1.487, 23.547664], [9.233953, 0.0, 15.558455], [7.843325, 0.0, 21.279135], [6.45726, 0.0, 26.994978], [3.218453, 1.487, 15.558455], [13.858825, 1.487, 21.279135], [12.47276, 1.487, 26.994978]]}}, "run_times": ["r²SCAN relaxation of a strained layer in the DFT code, 2 runs (20 atoms): 19 to 29 s each on 16 vCPUs (AMD EPYC, Intel Xeon).", "r²SCAN bands and permittivity of a strained layer in the DFT code, 2 runs (20 atoms): 94 to 99 s each on 16 vCPUs (AMD EPYC).", "r²SCAN, HSE06, dielectric-dependent hybrid and spin–orbit levels of a strained layer in the DFT code, 2 runs (20 atoms): 83 to 106 s each on 16 vCPUs (AMD EPYC, Intel Xeon).", "r²SCAN relaxation of the superlattice (100 atoms): 117 s on 16 vCPUs (Intel Xeon)."]}